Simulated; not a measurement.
{"formula": "NbCoNiIn", "space_group": "F-43m", "property": "magnetic moments under pressure", "method": {"name": "r²SCAN, from cells of slightly less and more volume with the shape and atoms relaxed, at 0 K", "program": "dft", "known_error": "In our tests of r²SCAN on three strongly magnetic metals, the net moment's fall with pressure was within 12% of the measured one in two of them, but three times too small in YFe₂, and in 29 crystals whose d ln m/d ln V was 1 or more, another meta-GGA found no magnetic order in half, and typically differed by a factor of two in the rest."}, "notes": ["The remaining notes are on the crystal's structure and ground state.", "r²SCAN puts the magnetic metals Cr, Fe and Co too low in energy beside many of their compounds, so one that has been made can seem unstable, most of all where that element is among its competing phases.", "r²SCAN can give a metal moments that are too large, or that the real one lacks, and can choose the wrong order."], "caution": "The crystal's structure or ground state is in some doubt; see the notes after the results.", "values": {"log_moment_slope_with_log_volume": 0.97, "hydrostatic_bulk_modulus_GPa": 171}, "structure": {"cell": {"a": 6.164}, "sites": [["Nb", "4a", 0, 0, 0], ["Co", "4c", 0.25, 0.25, 0.25], ["Ni", "4d", 0.75, 0.75, 0.75], ["In", "4b", 0.5, 0.5, 0.5]], "relaxed_in": "r²SCAN", "starting_structure": "a calculated one from the Alexandria database"}, "ground_state": {"method": "r²SCAN", "program": "dft", "energy_above_hull_meV_per_atom": 55, "magnetic_order": "antiferromagnetic"}, "notes_on_the_results": {"notes": ["With 2% less and more volume (steps of 0.02 in ln V), and the shape and atoms relaxed, in the same magnetic order, the pressure changes by +3.58 and −3.26 GPa, which is a bulk modulus of 171 GPa.", "The integral of the spin density's size, which is 0.49 μB per atom, changes by −1.97% when squeezed and by +1.90% when stretched, so d ln m/d ln V is 0.97.", "The remaining notes are on the crystal's structure and ground state.", "In its magnetic order, a distortion shifts atoms by up to 0.01 Å, which is averaged out in the structure that is given."]}, "run_times": {"this_property": ["r²SCAN relaxation in a fixed cell, 5 runs (8 atoms, 864 k-points, spin-polarised): from 19 s (1 step) to 43 s (4 steps) on 16 vCPUs (Intel Xeon), summing to 2.5 min."]}}